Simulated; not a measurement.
{"formula": "Ce2(C3H2O6)3·6H2O", "space_group": "R32", "property": "Bader charges", "method": {"name": "r²SCAN+rVV10, with Bader's analysis of the density", "program": "our DFT code", "known_error": "In our tests on over 100 crystals, our DFT code's and VASP's mean charges of an element differed by 0.01 e in the median, and by about 0.3 e at most, in perchlorates, where our DFT code's match a calculation with all the electrons."}, "notes": ["Sites are numbered by element in the order of the structure's list, and are given only where an element's atoms differ by 0.05 e or more.", "A Bader charge is not an oxidation state: in a salt it's usually smaller, and in an alloy it also counts how the atoms share the space.", "Our own script averages the atoms' charges, and gives any maximum of the density on a bond between two like atoms of a non-metal or metalloid to those atoms.", "The remaining notes are on the crystal's structure and ground state.", "r²SCAN leaves the 4f electron of trivalent Ce at the Fermi level, which can make an insulator a metal. A partly filled 4f shell has several states in r²SCAN, and a calculation can end in one that is up to 0.1 eV per atom above the lowest.", "r²SCAN+rVV10 can choose the wrong magnetic order, or give one to a crystal that really has none."], "caution": "The crystal's structure or ground state is in some doubt; see the notes after the results.", "structure": {"cell": {"a": 9.699, "c": 20.828}, "sites": [["Ce", "6c", 0, 0, 0.2284], ["H", "18f", 0.0243, 0.8326, 0.6466], ["H", "18f", 0.0922, 0.8434, 0.8749], ["H", "18f", 0.0712, 0.5715, 0.785], ["C", "9d", 0.4625, 0, 0], ["C", "18f", 0.0198, 0.3082, 0.3923], ["O", "18f", 0.0084, 0.8267, 0.1451], ["O", "18f", 0.0356, 0.2744, 0.7606], ["O", "18f", 0.0568, 0.492, 0.2674], ["O", "18f", 0.058, 0.8577, 0.3187]], "relaxed_in": "r²SCAN+rVV10", "starting_structure": "a measured one from the Crystallography Open Database"}, "values": {"mean_charges_e": {"Ce": 2.32, "H": 0.65, "C": 1.55, "O": -1.26}, "charges_of_unlike_sites_e": {"C1": 1.11, "C2": 1.77}, "mean_basin_volumes_Å3": {"Ce": 16.6, "H": 1.6, "C": 4.7, "O": 16.1}}, "ground_state": {"method": "r²SCAN+rVV10", "program": "our DFT code", "energy_above_hull_meV_per_atom": 72, "magnetic_order": "antiferromagnetic", "kind_of_order_is_decided_in_this_method": false}, "notes_on_the_results": {"notes": ["The basins leave out 13% of the cell, where the density is under 0.001 electrons per bohr³.", "The remaining notes are on the crystal's structure and ground state.", "The magnetic order is undecided, since the states that were compared may fill their orbitals differently.", "Beside the open 4f shell of trivalent Ce, the gap in r²SCAN+rVV10 usually opens at the 4f levels, and one of this size was typically a third of HSE06's in our tests."]}, "run_times": {"this_property": ["Our DFT code, r²SCAN+rVV10 single point with Bader charges (53 atoms, 80 k-points, spin-polarised): 4.5 min on 16 vCPUs (AMD EPYC)."]}}